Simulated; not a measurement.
{"formula": "MgHfAu6", "space_group": "C2/m", "property": "relaxed structure and formation energy", "method": {"name": "r²SCAN", "program": "our DFT code", "known_error": "On alloys and other crystals with few anions or none in our tests, it missed measured formation enthalpies by 0.05 eV per atom and volumes by 1.5% on average. Its competing phases and elements may have used any of our builds. Put on one zero, their energies agreed within 0.13 meV per atom in nine of ten, but about one magnetic run in fifty ended in another state."}, "notes": ["A learned potential took the relaxation's first steps, and DFT finished it. No distortion of lower symmetry was looked for, except any that an order of spins or orbitals brings, so the crystal may be unstable against one.", "The values with spin–orbit coupling rest on a further run, with no atom moved. All the others leave it out. In our tests on six compounds, our DFT code and VASP differed by 0.01 eV per atom on average in the coupling's effect on the formation energy.", "The hull is built from a list of measured and predicted phases of these elements, in the same method. Most of those were relaxed by a learned potential and then loosely by DFT, which in a few left the potential's cell as it was.", "In our tests the cohesive energies of 22 transition metals missed by 0.4 eV per atom on average, and a compound carries its elements' errors in proportion.", "The states at the Fermi level are averaged over about 0.1 eV.", "A label such as Au1 counts that element's sites, in the structure's order.", "The formation energy is relative to hcp Mg, hcp Hf and fcc Au.", "Our list of phases has no other structure of this formula, so none was compared."], "values": {"formation_energy_eV_per_atom": -0.435, "energy_above_hull_meV_per_atom": 26, "cohesive_energy_eV_per_atom": 4.01, "band_gap_eV": 0.0, "states_at_fermi_level_per_eV_per_atom": 0.32, "unenhanced_sommerfeld_coefficient_mJ_per_K2_per_mol_of_atoms": 0.75, "density_g_per_cm3": 16.27, "volume_Å3_per_atom": 17.66, "magnetic_order": "none", "formation_energy_with_spin_orbit_eV_per_atom": -0.453, "band_gap_with_spin_orbit_eV": 0.0, "states_at_fermi_level_with_spin_orbit_per_eV_per_atom": 0.33, "dimensions_of_bonding": 3, "is_polar": false, "nearest_neighbours_Å": {"Au–Au": 2.9, "Hf–Au": 2.91, "Mg–Au": 2.92}, "neighbours": {"Mg": "12 Au (8 at 2.92 and 4 at 2.94 Å) [cuboctahedron]", "Hf": "12 Au (4 at 2.91, 4 at 2.92 and 4 at 2.94 Å) [cuboctahedron]", "Au1": "8 Au at 2.90 to 2.94 Å, 1 Hf at 2.91 Å and 3 Mg at 2.92 Å [cuboctahedron]", "Au2": "8 Au at 2.91 to 2.94 Å, 3 Hf (1 at 2.91 and 2 at 2.92 Å) and 1 Mg at 2.92 Å [cuboctahedron]", "Au3": "8 Au (2 at 2.90, 3 at 2.91 and 3 at 2.93 Å), 2 Hf at 2.94 Å and 2 Mg at 2.94 Å [cuboctahedron]"}, "lowest_mixture_of_other_formulas": [{"formula": "HfAu4", "space_group": "Pnma", "share_of_atoms": 0.417, "formation_energy_eV_per_atom": -0.433, "structure_is_by_analogy": true}, {"formula": "MgAu3", "space_group": "Cmcm", "share_of_atoms": 0.333, "formation_energy_eV_per_atom": -0.408, "structure_is_from": "the Materials Project"}, {"formula": "MgHfAu4", "space_group": "C2/m", "share_of_atoms": 0.25, "formation_energy_eV_per_atom": -0.58, "structure_is_from": "Alexandria"}], "energy_above_that_mixture_meV_per_atom": 26}, "structure": {"cell": {"a": 9.188, "b": 4.159, "c": 8.293, "beta": 116.9}, "sites": [["Mg", "2a", 0, 0, 0], ["Hf", "2c", 0, 0, 0.5], ["Au", "4i", 0.2493, 0, 0.8742], ["Au", "4i", 0.2505, 0, 0.3762], ["Au", "4i", 0.4983, 0, 0.2492]], "relaxed_in": "r²SCAN", "before_relaxation": {"source": "a calculated one from the Alexandria database", "space_group": "C2/m", "cell": {"a": 9.234, "b": 4.22, "c": 8.349, "beta": 116.91}, "sites": [["Mg", "2a", 0, 0, 0], ["Hf", "2c", 0, 0, 0.5], ["Au", "4i", 0.249, 0, 0.874], ["Au", "4i", 0.2506, 0, 0.3764], ["Au", "4i", 0.4981, 0, 0.2501]]}}, "notes_on_the_results": {"notes": ["No lower state came from starting with parallel or opposed spins."]}, "run_times": {"relaxation_and_ground_state": ["The learned potential PET-MAD, first guess at the structure, which DFT may not use (8 atoms): 11 s on 4 vCPUs (AMD EPYC).", "Our DFT code, r²SCAN single point, 7 runs (8 atoms): from 13 s (64 k-points, spin-polarised) to 29 s (240 k-points, spin-polarised, light settings) on 4 vCPUs (AMD EPYC), summing to 2.2 min.", "Our DFT code, r²SCAN single point, 5 runs: from 10 s (8 atoms, 576 k-points) to 25 s (16 atoms, 120 k-points, spin-polarised, light settings) on 16 vCPUs, summing to 90 s.", "Our DFT code, r²SCAN relaxation, 2 runs (8 atoms): 12 s (288 k-points, 6 steps) and 16 s (576 k-points, 4 steps) on 16 vCPUs (AMD EPYC).", "Our DFT code, r²SCAN single point with band energies (8 atoms, 375 k-points, bands at 432 k-points): 10 s on 16 vCPUs (AMD EPYC).", "Our DFT code, r²SCAN single point with density of states (8 atoms, 189 k-points, 1,512-point k-mesh for the density of states): 13 s on 16 vCPUs (AMD EPYC).", "Our DFT code, r²SCAN+SOC single point with density of states (8 atoms, 189 k-points, 1,512-point k-mesh for the density of states): 52 s on 16 vCPUs (AMD EPYC).", "Together these used 61 vCPU-minutes."]}}